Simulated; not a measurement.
{"title": "Sc dissolved in RuTi", "series": ["Guests in RuTi, on the Ru site", "Guests in RuTi, on the Ti site", "Sc in intermetallic compounds, on a host atom's site"], "method": "Plane-wave PAW DFT in our DFT code, in a neutral periodic cell of the ideal crystal, of fixed size, at 0 K, with no zero-point energy or spin–orbit coupling. The learned potential PET-OMat-S 1.0 proposed starting structures, and gives none of the values. r²SCAN relaxed them with quicker settings: a 2×2×2 k-mesh, a smearing of 0.2 eV, coarser grids, larger cores for a host's late metals, and plane waves that fade out around 390 eV. r²SCAN's energies are single points at those structures, on a 5×5×5 mesh (interpolated from a coarser one) with that cutoff at 450 eV and a search for lower electronic and magnetic states, and are extrapolated from a smearing of 0.1 eV to none. PBEsol, RPBE and optB86b-vdW gave single points on the coarse mesh, with spin only where r²SCAN has moments and with those structures stretched to each one's own lattice, and take r²SCAN's correction for the mesh.", "definitions": "A solution energy is that of putting one guest atom in the crystal, and is positive where that costs energy. The guest comes from hexagonal close-packed Sc. A removed host atom goes to a reservoir at either of two limits. Each is where the host meets that pure element (hexagonal close-packed Ru; hexagonal close-packed Ti) or, if that comes first, where the other element's vacancies cost nothing. Each method has its own limits, which are named as in r²SCAN. These are outer bounds, which ignore antisites, the host's other compounds and any that the guest would form. A relaxation volume is by how much the defect would swell a free crystal, from the cell's pressure. The strain energy is roughly what that swelling would take off the solution energy, and hasn't been taken off. A route's highest saddle includes the making of any vacancy, and so is its activation energy in equilibrium, along its easiest direction. Routes and sites that aren't listed aren't compared, and may be lower.", "known_errors": "These solution energies haven't been checked against measurements. In compounds, activation energies were on average 51% off the measured ones, and 9 of 10 were too high. That misses our mark for the values. In tests, a final mesh 1.6 times as dense moved 9 solution energies by 0.03 eV on average (0.9% of their size, and 0.06 eV at most). Cells of twice the size moved 15 solution energies by 0.05 eV on average (1.4% of their size, and 0.19 eV at most). VASP in our DFT code's place moved 9 solution energies by 0.01 eV on average (0.3% of their size, and 0.03 eV at most).", "doubts": ["Some of these results are doubtful; see the notes after them."], "host": {"name": "RuTi", "structure": "CsCl type", "space_group": "Pm-3m (221)", "r²SCAN lattice constants, Å": [3.066, 3.066, 3.066], "r²SCAN bulk modulus, GPa": 229, "supercell": "108 sites, at least 13.01 Å from their images", "formation energy, eV per atom": {"r²SCAN": -0.85, "PBEsol": -0.75, "RPBE": -0.74, "optB86b-vdW": -0.76}, "r²SCAN mean Bader charges, e": {"Ru": -1.45, "Ti": 1.45}, "r²SCAN chemical potentials, in eV from the pure elements'": {"Ru-rich": {"Ru": 0.0, "Ti": -1.7}, "Ti-rich": {"Ru": -1.7, "Ti": 0.0}}}, "sites": {"on the Ru site": {"solution energy, eV": {"against pure Ru": {"r²SCAN": 2.88, "PBEsol": 2.52, "RPBE": 2.54, "optB86b-vdW": 2.48}, "Ru-rich": {"r²SCAN": 2.88, "PBEsol": 2.52, "RPBE": 2.54, "optB86b-vdW": 2.48}, "Ti-rich": {"r²SCAN": 1.18, "PBEsol": 1.01, "RPBE": 1.06, "optB86b-vdW": 0.95}}, "agreement": "r²SCAN, PBEsol, RPBE and optB86b-vdW put its value against pure Ru from 2.48 to 2.88 eV, a spread of 14% of r²SCAN's value.", "in r²SCAN": {"guest's nearest atoms' distances, Å": {"Ti": [2.74, 2.74, 2.74, 2.74, 2.74, 2.74, 2.74, 2.74], "Ru": [3.06, 3.06, 3.06, 3.06, 3.06, 3.06]}, "guest's Bader charge, e": 1.24, "guest's Bader volume, Å³": 10.5, "guest's moment, μB": 0.0, "relaxation volume, Å³": 7.7, "those distances in the perfect crystal, Å": {"Ti": [2.66, 2.66, 2.66, 2.66, 2.66, 2.66, 2.66, 2.66], "Ru": [3.07, 3.07, 3.07, 3.07, 3.07, 3.07]}, "guest's distance from the site, Å": 0.0, "largest move of a host atom, Å": 0.09, "strain energy of the fixed cell, eV": 0.03, "atoms around the guest (x y z from it, Å)": "Ti -1.58 -1.58 1.58; Ti 1.58 -1.58 1.58; Ti -1.58 1.58 1.58; Ti -1.58 -1.58 -1.58; Ti 1.58 1.58 1.58; Ti 1.58 -1.58 -1.58; Ti -1.58 1.58 -1.58; Ti 1.58 1.58 -1.58; Ru 0.00 -3.06 0.00; Ru 0.00 0.00 3.06; Ru -3.06 0.00 0.00; Ru 3.06 0.00 0.00; Ru 0.00 0.00 -3.06; Ru 0.00 3.06 0.00"}}, "on the Ti site": {"solution energy, eV": {"against pure Ti": {"r²SCAN": 0.3, "PBEsol": 0.28, "RPBE": 0.28, "optB86b-vdW": 0.19}, "Ru-rich": {"r²SCAN": -1.4, "PBEsol": -1.23, "RPBE": -1.2, "optB86b-vdW": -1.34}, "Ti-rich": {"r²SCAN": 0.3, "PBEsol": 0.28, "RPBE": 0.28, "optB86b-vdW": 0.19}}, "agreement": "r²SCAN, PBEsol, RPBE and optB86b-vdW put its value against pure Ti from 0.19 to 0.30 eV, a spread of 37% of r²SCAN's value.", "in r²SCAN": {"guest's nearest atoms' distances, Å": {"Ru": [2.7, 2.7, 2.7, 2.7, 2.7, 2.7, 2.7, 2.7], "Ti": [3.08, 3.08, 3.08, 3.08, 3.08, 3.08]}, "guest's Bader charge, e": 1.5, "guest's Bader volume, Å³": 9.2, "guest's moment, μB": 0.0, "relaxation volume, Å³": 3.6, "those distances in the perfect crystal, Å": {"Ru": [2.66, 2.66, 2.66, 2.66, 2.66, 2.66, 2.66, 2.66], "Ti": [3.07, 3.07, 3.07, 3.07, 3.07, 3.07]}, "guest's distance from the site, Å": 0.0, "largest move of a host atom, Å": 0.04, "strain energy of the fixed cell, eV": 0.01, "atoms around the guest (x y z from it, Å)": "Ru 1.56 -1.56 1.56; Ru 1.56 -1.56 -1.56; Ru -1.56 -1.56 1.56; Ru 1.56 1.56 1.56; Ru -1.56 -1.56 -1.56; Ru 1.56 1.56 -1.56; Ru -1.56 1.56 1.56; Ru -1.56 1.56 -1.56; Ti 0.00 -3.08 0.00; Ti -3.08 0.00 0.00; Ti 0.00 0.00 3.08; Ti 3.08 0.00 0.00; Ti 0.00 3.08 0.00; Ti 0.00 0.00 -3.08"}}}, "compared": {"Ru-rich": {"lowest of these sites": {"r²SCAN": "Ti site", "PBEsol": "Ti site", "RPBE": "Ti site", "optB86b-vdW": "Ti site"}, "each route's highest saddle over the guest on its lowest site, eV": {"by Ru vacancies": {"r²SCAN": 10.89, "PBEsol": 10.33, "RPBE": 9.82, "optB86b-vdW": 10.2}, "by Ti vacancies": {"r²SCAN": 4.81, "PBEsol": 4.85, "RPBE": 4.37, "optB86b-vdW": 4.53}}, "lowest of these routes": {"r²SCAN": "by Ti vacancies", "PBEsol": "by Ti vacancies", "RPBE": "by Ti vacancies", "optB86b-vdW": "by Ti vacancies"}}, "Ti-rich": {"lowest of these sites": {"r²SCAN": "Ti site", "PBEsol": "Ti site", "RPBE": "Ti site", "optB86b-vdW": "Ti site"}, "each route's highest saddle over the guest on its lowest site, eV": {"by Ru vacancies": {"r²SCAN": 5.8, "PBEsol": 5.8, "RPBE": 5.38, "optB86b-vdW": 5.61}, "by Ti vacancies": {"r²SCAN": 6.51, "PBEsol": 6.36, "RPBE": 5.85, "optB86b-vdW": 6.06}}, "lowest of these routes": {"r²SCAN": "by Ru vacancies", "PBEsol": "by Ru vacancies", "RPBE": "by Ru vacancies", "optB86b-vdW": "by Ru vacancies"}}}, "notes_on_the_results": {"doubts": ["In r²SCAN the guest and a vacancy on the Ru sites still attract by 0.48 eV when 5.31 Å apart. If that comes from the cell's size, that site's solution, binding and activation energies are off by up to as much.", "The route by Ru vacancies has doubts, which its own record lists.", "The route by Ti vacancies has doubts, which its own record lists."]}, "run_times": ["r²SCAN relaxation of the perfect supercell, in our DFT code (108 atoms): 68 s on 16 vCPUs (AMD EPYC).", "r²SCAN single points at the full cutoff, on the fine mesh with a search for lower electronic states, and on the coarse mesh, in our DFT code (108 atoms): 961 s on 16 vCPUs (AMD EPYC).", "single points in PBEsol, RPBE, optB86b-vdW, in our DFT code (108 atoms): 217 s on 8 vCPUs (AMD EPYC).", "relaxations of a reference crystal or molecule in each functional, in our DFT code, 8 runs (2 atoms): 6 to 20 s each on 8 vCPUs (AMD EPYC).", "a search for single sites' forms with the learned potential PET-OMat-S 1.0, which only proposes structures, 2 runs (108 atoms): 38 to 40 s each on 4 vCPUs (AMD EPYC).", "r²SCAN relaxations of one site, in our DFT code, 2 runs (108 atoms): 118 to 127 s each on 8 vCPUs (AMD EPYC 9755).", "r²SCAN single points at the full cutoff, on the fine mesh with a search for lower electronic states, and on the coarse mesh, in our DFT code, 2 runs (108 atoms): 41 to 46 s each on one H100.", "single points in PBEsol, RPBE, optB86b-vdW, in our DFT code, 2 runs (108 atoms): 12 s each on one H100."]}